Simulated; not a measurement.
{"title": "On YF₃(010), one Y atom takes 1 CH₃ in exchange for the surface's halide", "sort": "ligand exchange", "process": "A model of a step in thermal atomic layer etching. Materials and reagents are varied systematically, so this pair needn't be a known or workable etch.", "surface": "YF₃(010). The reacting atom is one of the top Y atoms, chosen for its low coordination. It starts with 8 F as neighbours, of which no F is terminal.", "notation": "Each energy is that of its equation's right side less the left, so it's negative where energy is released. What isn't in square brackets is a gas.", "series": [{"series": "On fluorides and fluorinated surfaces, a metal atom takes 1 CH₃ in exchange for the surface's halide", "what_changes": "the surface", "here": "YF₃(010)"}, {"series": "On YF₃(010), one Y atom takes 1 of an anionic ligand in exchange for the surface's halide", "what_changes": "the ligand", "here": "CH₃"}, {"series": "On YF₃(010), one Y atom takes one CH₃ after another", "what_changes": "their number", "here": 1}], "method": {"slab": "The slab was cut from the crystal, at r²SCAN+rVV10's lattice, as a stoichiometric and nonpolar one whose ending the learned potential PET-MAD chose. Both its sides were relaxed in r²SCAN+rVV10 before its lowest atoms were held. For this record DFT relaxed all but the 36 held atoms of the slab's 144 (Y₃₆F₁₀₈), in a periodic cell of 13.02 by 13.46 Å at 71° (1.66 nm²) that is 30 Å high.", "dft": "Plane-wave PAW DFT in our DFT code, with a cutoff of 570 eV (around which the plane waves fade out), the Γ point alone, Gaussian smearing of 0.02 eV and a dipole correction. Each gas is one molecule in a box, at the same cutoff. Structures were converged on r²SCAN+rVV10's own forces, to 0.03 eV/Å unless a doubt says otherwise, by our optimiser, in which a learned potential only chooses the next point. Each energy is then a single point with a search for lower electronic states, magnetic ones included. The values in HSE06-D3(BJ), rev-vdW-DF2, RPBE and ωB97M-V are such single points on r²SCAN+rVV10's structures, and not those methods' own minima or saddles. RPBE has no dispersion term, so can put a state that dispersion binds, as it does a large adsorbed molecule, far too high.", "search": "Each changed surface was searched with the potential PET-MAD-S 1.6, learned from r²SCAN without spin, with D3(BJ) added, in 144 to 480 relaxations from random starts, short hot dynamics, ligands placed anew and hops of anions. Only forms in which every ligand is whole and bonded to the reacting atom, and no other metal atom has moved by over 1.6 Å, were counted. Those counts include a deeper search, from new starts and with more moves of anions, for the surface without its Y atom and 3 F. The vacancy was also searched without the limit on moves, which gained 0.1 eV at most. Molecules' shapes and spins were searched with the learned potential OrbMol-v2. DFT relaxed the lowest one or few of each, and its own lowest is given. A lower form may exist.", "crystal": "The bulk crystal is YF₃ in the space group Pnma, relaxed in r²SCAN+rVV10, with a 4×3×5 mesh of k-points."}, "known_errors": ["This sort missed our check against the temperatures at which chlorosilanes and TiCl₄ begin to etch fluoride powders, which tests only an order. Over 17 cases, the energy of an atom's whole removal from one flat face in r²SCAN+rVV10 put 28 of 38 like pairs (74%) in the measured order, where the mark was 75% and chance gives 50%. Those cases rest on seven slabs, and no other ligand or sort of surface was tested.", "A search with twice the effort and another seed led DFT to a form of one of the changed surfaces over 0.1 eV lower in 11 of 46 repeated cases (by up to 1.33 eV). Those repeats were made without any deeper search. On halides, slabs with 1.5 to 2.1 times the atoms changed 12 cases' energies by 0.076 eV on average (2.1% of their mean size), and by at most 0.22. VASP, on the same structures and where it found the same total moments, changed 26 cases' energies by 0.035 eV on average (1.3% of their mean size), and by at most 0.18. A finer k-mesh changed 24 cases' energies by 0.007 eV on average (0.2% of their mean size), and by at most 0.08.", "With two or more ligands on the atom, one search alone can miss a far lower form. ", "Molecules and crystals passed our check of the changes between like cases, against measured or tabulated enthalpies, which include the vibrations that these energies lack. r²SCAN+rVV10's mean errors, with their shares of the enthalpies' mean size, were 0.17 eV (5%) for 19 sublimations of halides, 0.10 eV (9%) for 13 gaseous dimers and adducts, 0.31 eV (33%) for 9 gas reactions that each exchange two to four F for Cl (half of it from InF₃ alone) and 0.33 eV (35%) for 4 reactions that form gaseous acetylacetonates. In the first two groups its values mostly lie above the enthalpies. On r²SCAN+rVV10's structures the four shares were 4, 8, 50 and 52% in HSE06-D3(BJ); 11, 10, 39 and 46% in rev-vdW-DF2; 43, 42, 41 and 53% in RPBE; 4, 5, 35 and 24% in ωB97M-V.", "Energies are electronic ones, extrapolated to no smearing, with no zero-point, thermal or entropy terms and no spin–orbit coupling. They hold for this slab and coverage, and the slab's size wasn't varied for this case.", "These are differences between minima. No barrier was calculated, nor any decomposition of the ligands, and each gas is the one written molecule, though some would condense or form larger ones."], "values": [{"quantity": "energy to take up the last ligand from its acid", "definition": "[the starting surface] + CH₄ → [the surface with 1 CH₃ on its Y atom and 1 F fewer] + HF", "eV": {"r²SCAN+rVV10": 2.97, "HSE06-D3(BJ)": 2.8, "rev-vdW-DF2": 2.87, "RPBE": 2.96, "ωB97M-V": 2.91}, "agreement": "The 4 methods with dispersion agree on the sign, and span 0.17 eV, or 6% of r²SCAN+rVV10's value. RPBE, without dispersion, has the same sign as r²SCAN+rVV10."}, {"quantity": "energy for the atom to leave with its ligands", "definition": "[the surface with 1 CH₃ on its Y atom and 1 F fewer] → [the surface without its Y atom and 3 F] + YF₂(CH₃)", "eV": {"r²SCAN+rVV10": 6.33, "HSE06-D3(BJ)": 5.79, "rev-vdW-DF2": 5.4, "RPBE": 3.2, "ωB97M-V": 6.44}, "agreement": "The 4 methods with dispersion agree on the sign, and span 1.04 eV, or 16% of r²SCAN+rVV10's value. RPBE, without dispersion, has the same sign as r²SCAN+rVV10."}, {"quantity": "energy for the atom to leave as its plain halide", "definition": "[the starting surface] → [the surface without its Y atom and 3 F] + YF₃", "eV": {"r²SCAN+rVV10": 6.57, "HSE06-D3(BJ)": 5.97, "rev-vdW-DF2": 5.6, "RPBE": 3.51, "ωB97M-V": 6.66}, "agreement": "The 4 methods with dispersion agree on the sign, and span 1.06 eV, or 16% of r²SCAN+rVV10's value. RPBE, without dispersion, has the same sign as r²SCAN+rVV10."}, {"quantity": "energy of the whole removal from this site", "definition": "[the starting surface] + CH₄ → [the surface without its Y atom and 3 F] + YF₂(CH₃) + HF", "eV": {"r²SCAN+rVV10": 9.3, "HSE06-D3(BJ)": 8.59, "rev-vdW-DF2": 8.27, "RPBE": 6.16, "ωB97M-V": 9.35}, "agreement": "The 4 methods with dispersion agree on the sign, and span 1.08 eV, or 12% of r²SCAN+rVV10's value. RPBE, without dispersion, has the same sign as r²SCAN+rVV10."}, {"quantity": "energy of the whole removal from the bulk crystal", "definition": "[one Y atom's share of the bulk crystal] + CH₄ → YF₂(CH₃) + HF", "eV": {"r²SCAN+rVV10": 7.55, "HSE06-D3(BJ)": 7.12, "rev-vdW-DF2": 6.79, "RPBE": 5.27, "ωB97M-V": 7.51}, "agreement": "The 4 methods with dispersion agree on the sign, and span 0.76 eV, or 10% of r²SCAN+rVV10's value. RPBE, without dispersion, has the same sign as r²SCAN+rVV10."}, {"quantity": "energy to take up the last ligand from another reagent", "definition": "[the starting surface] + Al(CH₃)₃ → [the surface with 1 CH₃ on its Y atom and 1 F fewer] + AlF(CH₃)₂", "eV": {"r²SCAN+rVV10": 0.8, "HSE06-D3(BJ)": 0.77, "rev-vdW-DF2": 0.77, "RPBE": 0.9, "ωB97M-V": 0.8}, "agreement": "The 4 methods with dispersion agree on the sign, and span 0.03 eV, or 4% of r²SCAN+rVV10's value. RPBE, without dispersion, has the same sign as r²SCAN+rVV10."}, {"quantity": "energy of the whole removal from this site by that reagent", "definition": "[the starting surface] + Al(CH₃)₃ → [the surface without its Y atom and 3 F] + YF₂(CH₃) + AlF(CH₃)₂", "eV": {"r²SCAN+rVV10": 7.13, "HSE06-D3(BJ)": 6.55, "rev-vdW-DF2": 6.17, "RPBE": 4.1, "ωB97M-V": 7.24}, "agreement": "The 4 methods with dispersion agree on the sign, and span 1.07 eV, or 15% of r²SCAN+rVV10's value. RPBE, without dispersion, has the same sign as r²SCAN+rVV10."}], "states": {"about": "All of these are r²SCAN+rVV10's, unless a key names another method. An atom's number is its place in the cell, and a bonded neighbour is any atom within about 1.3 times the sum of the covalent radii. A slab's gap and edges are those of the whole thin slab at its k-points, surface states and underside included, so they aren't the material's own. Where a molecule has no bound empty level, its LUMO is a state of its box. The dipole is the whole cell's, and is positive where its positive end is on top. Numbers differ from state to state. Positions are those of the reacting atom, its ligands and their bonded neighbours, or of the atoms around a vacancy, with the vacuum along +z.", "each": [{"state": "the starting surface", "formula": "Y₃₆F₁₀₈", "bonded_neighbours_Å": {"Y27": "8 F at 2.22 to 2.46"}, "bonds_that_tie_it_to_the_surface_Å": {"Y27": [2.22, 2.22, 2.26, 2.27, 2.28, 2.32, 2.39, 2.46]}, "bader_charges_e": {"Y27": 2.43}, "gap_eV": {"r²SCAN+rVV10": 7.86, "HSE06-D3(BJ)": 9.2}, "band_edges_from_the_vacuum_eV": {"r²SCAN+rVV10": {"highest_filled": -9.48, "lowest_empty": -1.62}, "HSE06-D3(BJ)": {"highest_filled": -10.58, "lowest_empty": -1.39}}, "dipole_e_Å": 0.01, "positions_Å": "Y27 10.50 5.57 14.11; F57 12.57 6.51 14.15; F61 10.30 7.43 12.80; F67 8.23 6.51 14.16; F95 11.31 3.32 14.16; F101 11.38 5.33 11.98; F102 9.23 4.24 12.80; F124 10.25 7.39 15.37; F128 9.29 4.20 15.37"}, {"state": "the surface with 1 CH₃ on its Y atom and 1 F fewer", "formula": "Y₃₆CH₃F₁₀₇", "bonded_neighbours_Å": {"Y27": "F127 2.24, F101 2.26, F60 2.27, F123 2.27, F100 2.33, F94 2.40, F66 2.43, C144 2.58"}, "bonds_that_tie_it_to_the_surface_Å": {"Y27": [2.24, 2.26, 2.27, 2.27, 2.33, 2.4, 2.43]}, "ligands'_bonds_to_metal_atoms_Å": ["CH₃: C144–Y11 2.57, C144–Y27 2.58"], "rise_from_its_starting_place_Å": 0.0, "bader_charges_e": {"Y27": 2.37, "C144": -0.55, "sum over the ligands": -0.67}, "gap_eV": {"r²SCAN+rVV10": 5.06, "HSE06-D3(BJ)": 5.92}, "band_edges_from_the_vacuum_eV": {"r²SCAN+rVV10": {"highest_filled": -6.69, "lowest_empty": -1.63}, "HSE06-D3(BJ)": {"highest_filled": -7.29, "lowest_empty": -1.38}}, "dipole_e_Å": 0.04, "positions_Å": "Y11 9.04 8.75 14.11; Y27 10.49 5.58 14.11; F60 10.32 7.44 12.83; F66 8.25 6.51 14.15; F94 11.30 3.32 14.16; F100 11.37 5.33 11.98; F101 9.23 4.24 12.80; F123 12.57 6.51 14.16; F127 9.27 4.19 15.37; C144 10.27 7.40 15.92; H145 10.35 6.45 16.48; H146 11.16 7.97 16.23; H147 9.44 7.88 16.49"}, {"state": "CH₄", "formula": "CH₄", "bonded_neighbours_Å": {"H1": "C2 1.09"}, "bader_charges_e": {"H1": -0.01, "C2": 0.02}}, {"state": "HF", "formula": "HF", "bonded_neighbours_Å": {"H1": "F2 0.92"}, "bader_charges_e": {"H1": 0.72, "F2": -0.72}}, {"state": "the surface without its Y atom and 3 F", "formula": "Y₃₅F₁₀₅", "other_starts_relaxed_by_dft_lie_higher_by_eV": [0.08, 0.15], "bonded_neighbours_Å": {"F100": "Y27 2.15, Y29 2.22", "F60": "Y11 2.14, Y12 2.28", "F99": "Y12 2.16, Y26 2.18", "F124": "Y11 2.20, Y30 2.24", "F93": "Y25 2.17, Y27 2.21", "Y27": "F100 2.15, F96 2.20, F93 2.21, F103 2.22, F107 2.28, F125 2.28, F102 2.41", "Y11": "F60 2.14, F124 2.20, F70 2.23, F121 2.24, F64 2.25, F66 2.28, F57 2.48", "F56": "Y8 2.17, Y34 2.24"}, "gap_eV": {"r²SCAN+rVV10": 7.24, "HSE06-D3(BJ)": 8.47}, "dipole_e_Å": 0.33, "positions_Å": "Y11 9.01 8.77 13.99; Y27 9.16 2.35 14.03; F56 13.67 7.05 15.16; F60 10.40 7.58 12.88; F93 11.24 2.96 14.44; F99 11.41 5.34 11.85; F100 9.31 4.11 12.81; F124 8.19 6.81 14.54"}, {"state": "YF₂(CH₃)", "formula": "YCH₃F₂", "bonded_neighbours_Å": {"Y1": "F2 1.99, F3 1.99, C4 2.34"}, "bader_charges_e": {"Y1": 2.2, "F2": -0.77, "F3": -0.77, "C4": -0.57}, "homo_lumo_gap_eV": {"r²SCAN+rVV10": 3.57, "HSE06-D3(BJ)": 4.07}, "positions_Å": "Y1 9.01 9.07 8.08; F2 9.20 10.56 9.38; F3 8.52 9.53 6.21; C4 7.78 7.27 8.93; H5 6.74 7.57 9.12; H6 7.72 6.41 8.24; H7 8.16 6.89 9.88"}, {"state": "YF₃", "formula": "YF₃", "bonded_neighbours_Å": {"Y1": "F2 1.99, F4 1.99, F3 1.99"}, "bader_charges_e": {"Y1": 2.32, "F4": -0.77}}, {"state": "Al(CH₃)₃", "formula": "AlC₃H₉", "bonded_neighbours_Å": {"Al1": "C2 1.95, C10 1.95, C6 1.95"}, "bader_charges_e": {"Al1": 2.35, "C10": -0.75}}, {"state": "AlF(CH₃)₂", "formula": "AlC₂H₆F", "bonded_neighbours_Å": {"Al1": "F2 1.66, C3 1.94, C7 1.94"}, "bader_charges_e": {"Al1": 2.41, "F2": -0.89, "C7": -0.77}}]}, "run_times": ["r²SCAN+rVV10 relaxation in our DFT code, with the learned potential PET-MAD choosing the steps, 8 runs (140 to 147 atoms): 48 to 72 s each on 16 vCPUs (AMD EPYC).", "r²SCAN+rVV10 single point in our DFT code, with a search for lower electronic states, 8 runs (140 to 147 atoms): 97 to 389 s each on 16 vCPUs (AMD EPYC, Intel Xeon).", "search for low forms with the learned potential PET-MAD and D3(BJ), 5 runs (140 to 147 atoms): 2,504 to 5,103 s each on 16 vCPUs (AMD EPYC).", "search for low forms with the learned potential PET-MAD and D3(BJ) (144 atoms): 2,673 s on 32 vCPUs (AMD EPYC).", "rev-vdW-DF2 single point in our DFT code, with a search for lower electronic states, 4 runs (140 to 147 atoms): 47 to 126 s each on 16 vCPUs (AMD EPYC).", "RPBE single point in our DFT code, with a search for lower electronic states, 4 runs (140 to 147 atoms): 35 to 53 s each on 16 vCPUs (AMD EPYC).", "HSE06-D3(BJ) single point in our DFT code, with a search for lower electronic states, 3 runs (140 to 147 atoms): 19 to 24 s each on one H200.", "ωB97M-V single point in our DFT code, with a search for lower electronic states, 3 runs (140 to 147 atoms): 54 to 89 s each on one H200.", "search for a molecule's low forms with the learned potential OrbMol-v2, 6 runs (2 to 13 atoms): 12 to 18 s each on 8 vCPUs (AMD EPYC, Intel Xeon).", "r²SCAN+rVV10 relaxation of a molecule in our DFT code, with the learned potential OrbMol-v2 choosing the steps, 6 runs (2 to 13 atoms): 12 to 28 s each on 16 vCPUs (AMD EPYC).", "r²SCAN+rVV10 single point of a molecule in our DFT code, with a search for lower electronic states, 6 runs (2 to 13 atoms): 32 to 56 s each on 8 vCPUs (AMD EPYC).", "rev-vdW-DF2 single point of a molecule in our DFT code, with a search for lower electronic states, 6 runs (2 to 13 atoms): 18 to 40 s each on 8 vCPUs (AMD EPYC, Intel Xeon).", "RPBE single point of a molecule in our DFT code, with a search for lower electronic states, 6 runs (2 to 13 atoms): 9 to 23 s each on 8 vCPUs (AMD EPYC).", "HSE06-D3(BJ) single point of a molecule in our DFT code, with a search for lower electronic states, 6 runs (2 to 13 atoms): 19 to 41 s each on 8 vCPUs (AMD EPYC).", "ωB97M-V single point of a molecule in our DFT code, with a search for lower electronic states, 3 runs (2 to 5 atoms): 66 to 103 s each on 8 vCPUs (AMD EPYC).", "HSE06-D3(BJ) single point in our DFT code, with a search for lower electronic states (140 atoms): 21 s on one H100.", "ωB97M-V single point in our DFT code, with a search for lower electronic states (140 atoms): 56 s on one H100.", "a run of our DFT code that needed more memory, 3 runs (7 to 13 atoms): 31 to 95 s each on 8 vCPUs (AMD EPYC, Intel Xeon).", "ωB97M-V single point of a molecule in our DFT code, with a search for lower electronic states, 3 runs (7 to 13 atoms): 17 to 19 s each on one H200.", "r²SCAN+rVV10 single point of the bulk crystal in our DFT code, with a search for lower electronic states (16 atoms): 11 s on 16 vCPUs (AMD EPYC).", "rev-vdW-DF2 single point of the bulk crystal in our DFT code, with a search for lower electronic states (16 atoms): 7 s on 16 vCPUs (AMD EPYC).", "RPBE single point of the bulk crystal in our DFT code, with a search for lower electronic states (16 atoms): 6 s on 16 vCPUs (AMD EPYC).", "HSE06-D3(BJ) single point of the bulk crystal in our DFT code, with a search for lower electronic states (16 atoms): 19 s on one H100.", "ωB97M-V single point of the bulk crystal in our DFT code, with a search for lower electronic states (16 atoms): 21 s on one H100."]}